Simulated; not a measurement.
{"formula": "Nb4CoSi", "space_group": "P4/mcc", "property": "Bader charges", "method": {"name": "r²SCAN, with Bader's analysis of the density", "program": "our DFT code", "known_error": "In our tests on over 100 crystals, our DFT code's and VASP's mean charges of an element differed by 0.01 e in the median, and by about 0.3 e at most, in perchlorates, where our DFT code's match a calculation with all the electrons."}, "notes": ["A Bader charge is not an oxidation state: in a salt it's usually smaller, and in an alloy it also counts how the atoms share the space.", "Our own script averages the atoms' charges, and gives any maximum of the density on a bond between two like atoms of a non-metal or metalloid to those atoms.", "Electrons between the atoms, as in an electride, count as an atom's unless the density has a maximum there.", "The remaining notes are on the crystal's structure and ground state.", "r²SCAN puts the magnetic metals Cr, Fe and Co too low in energy beside many of their compounds, so one that has been made can seem unstable, most of all where that element is among its competing phases."], "values": {"mean_charges_e": {"Nb": 0.63, "Co": -1.3, "Si": -1.23}, "mean_basin_volumes_Å3": {"Nb": 16.0, "Co": 14.4, "Si": 17.0}}, "structure": {"cell": {"a": 6.184, "c": 4.999}, "sites": [["Nb", "8m", 0.1519, 0.3324, 0], ["Co", "2a", 0, 0, 0.25], ["Si", "2c", 0.5, 0.5, 0.25]], "relaxed_in": "r²SCAN", "starting_structure": "a calculated one from the Materials Project"}, "ground_state": {"method": "r²SCAN", "program": "our DFT code", "energy_above_hull_meV_per_atom": 25, "magnetic_order": "none"}, "run_times": {"this_property": ["Our DFT code, r²SCAN single point with Bader charges (12 atoms, 448 k-points): 44 s on 4 vCPUs (AMD EPYC)."]}}